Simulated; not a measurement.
{"series": "Exchange of Br in WBr6 with a co-reactant, in the gas", "what_changes": "the co-reactant", "about": "These values are gathered from the members' own records, and the series may have further members that aren't given here. A pair of members is compared in the methods that have both. The methods disagree on it if two put it in opposite orders, each by more than any stated margin, and it's otherwise too close to tell if one is within that margin. Signs are counted likewise. A percentage is null where the mean size is within the margin. Agreement between methods doesn't show that they're right.", "quantities": [{"quantity": "the reaction's enthalpy at 298 K, in kJ/mol", "methods_and_checks": ["Single points, in Gaussian bases, on PBE0-D3(BJ) structures, with shared vibrational and spin–orbit terms. CCSD(T) is in a triple-zeta basis, with MP2's correction to quadruple zeta. A member may never have been made. The check that follows covers only the members that are marked as within it. On 30 measured exchange enthalpies (nearly all the mean, per ligand, of replacing all of a centre's halides, methyls or hydrides with HF or water), ωB97M-V is off by a mean of 5 kJ/mol (11%), and passes the marks that were set beforehand."], "members": [{"member": "H2, which leaves H on the centre and gives H–Br", "ωB97M-V": 28.4, "PBE0-D3(BJ)": 53.4, "r²SCAN-D4": 74.9, "ωB97M(2)": 53.1, "CCSD(T)": 46.5}, {"member": "SiH4, which leaves H on the centre and gives SiH3–Br", "ωB97M-V": -42.4, "PBE0-D3(BJ)": -17.8, "r²SCAN-D4": 0.1, "ωB97M(2)": -18.2, "CCSD(T)": -24.3}, {"member": "NH3, which leaves NH2 on the centre and gives H–Br", "ωB97M-V": -9.1, "PBE0-D3(BJ)": 9.4, "r²SCAN-D4": 11.8, "ωB97M(2)": 1.5, "CCSD(T)": -7.5}, {"member": "H2O, which leaves OH on the centre and gives H–Br", "ωB97M-V": -19.2, "PBE0-D3(BJ)": 1.6, "r²SCAN-D4": -6.8, "ωB97M(2)": -4.3, "CCSD(T)": -8.0}], "agreement": {"margin": 4.0, "all methods": {"on_each_member's_sign": {"agree": 1, "disagree": 1, "too_close_to_tell": 2}, "on_each_pair's_order": {"agree": 4, "disagree": 1, "too_close_to_tell": 1}}, "PBE0-D3(BJ) against ωB97M-V": {"on_each_member's_sign": {"agree": 2, "disagree": 1, "too_close_to_tell": 1}, "on_each_pair's_order": {"agree": 6, "disagree": 0}, "mean_difference": 22.2, "mean_absolute_difference_as_percent_of_the_mean_size": 89.7, "mean_absolute_difference_in_changes_between_members_as_percent_of_their_mean_size": 10.5}, "r²SCAN-D4 against ωB97M-V": {"on_each_member's_sign": {"agree": 2, "disagree": 1, "too_close_to_tell": 1}, "on_each_pair's_order": {"agree": 5, "disagree": 1}, "mean_difference": 30.6, "mean_absolute_difference_as_percent_of_the_mean_size": 123.4, "mean_absolute_difference_in_changes_between_members_as_percent_of_their_mean_size": 55.7}, "ωB97M(2) against ωB97M-V": {"on_each_member's_sign": {"agree": 3, "disagree": 0, "too_close_to_tell": 1}, "on_each_pair's_order": {"agree": 6, "disagree": 0}, "mean_difference": 18.6, "mean_absolute_difference_as_percent_of_the_mean_size": 75.1, "mean_absolute_difference_in_changes_between_members_as_percent_of_their_mean_size": 23.2}, "CCSD(T) against ωB97M-V": {"on_each_member's_sign": {"agree": 4, "disagree": 0}, "on_each_pair's_order": {"agree": 5, "disagree": 0, "too_close_to_tell": 1}, "mean_difference": 12.2, "mean_absolute_difference_as_percent_of_the_mean_size": 49.4, "mean_absolute_difference_in_changes_between_members_as_percent_of_their_mean_size": 25.3}}}, {"quantity": "the saddle point's enthalpy over the separate reactants at 298 K, in kJ/mol", "methods_and_checks": ["Single points, in Gaussian bases, on PBE0-D3(BJ) structures, with shared vibrational and spin–orbit terms. CCSD(T) is in a triple-zeta basis, with MP2's correction to quadruple zeta. A member may never have been made. The check that follows covers only the members that are marked as within it. A check on 9 measured activation energies (of β-hydride elimination from alkyls of B, Al and Ga, and of the decay of SiH4, Si2H6 and GeH4) missed its marks, as only 5 gave a saddle in PBE0. With ωB97M-V added for such saddles, 9 of the same cases give one, and ωB97M-V is off by a mean of 10 kJ/mol (6.3%), and most on Si2H6, whose saddle lies under its products. Its changes between like molecules are 83% off, and too few are clear for a verdict. Any complex of the two reactants isn't calculated here. Where a Lewis acid meets a base such as NH3 or H2O, the barrier from their complex can be higher by 100 kJ/mol or more."], "members": [{"member": "H2, which leaves H on the centre and gives H–Br", "note": "PBE0-D3(BJ) gave no saddle here that could be followed down to both sides, so for this barrier the structures and vibrations of the saddle and the reactants are ωB97M-V's.", "ωB97M-V": 85.0, "PBE0-D3(BJ)": 87.3, "r²SCAN-D4": 104.9, "ωB97M(2)": 89.5, "CCSD(T)": 88.8}, {"member": "H2O, which leaves OH on the centre and gives H–Br", "ωB97M-V": 71.4, "PBE0-D3(BJ)": 75.1, "r²SCAN-D4": 68.2, "ωB97M(2)": 79.0, "CCSD(T)": 80.0}], "agreement": {"margin": 4.0, "all methods": {"on_each_member's_sign": {"agree": 2, "disagree": 0}, "on_each_pair's_order": {"agree": 1, "disagree": 0}}, "PBE0-D3(BJ) against ωB97M-V": {"on_each_member's_sign": {"agree": 2, "disagree": 0}, "on_each_pair's_order": {"agree": 1, "disagree": 0}, "mean_difference": 3.0, "mean_absolute_difference_as_percent_of_the_mean_size": 3.8, "mean_absolute_difference_in_changes_between_members_as_percent_of_their_mean_size": 10.3}, "r²SCAN-D4 against ωB97M-V": {"on_each_member's_sign": {"agree": 2, "disagree": 0}, "on_each_pair's_order": {"agree": 1, "disagree": 0}, "mean_difference": 8.35, "mean_absolute_difference_as_percent_of_the_mean_size": 14.8, "mean_absolute_difference_in_changes_between_members_as_percent_of_their_mean_size": 169.9}, "ωB97M(2) against ωB97M-V": {"on_each_member's_sign": {"agree": 2, "disagree": 0}, "on_each_pair's_order": {"agree": 1, "disagree": 0}, "mean_difference": 6.05, "mean_absolute_difference_as_percent_of_the_mean_size": 7.7, "mean_absolute_difference_in_changes_between_members_as_percent_of_their_mean_size": 22.8}, "CCSD(T) against ωB97M-V": {"on_each_member's_sign": {"agree": 2, "disagree": 0}, "on_each_pair's_order": {"agree": 1, "disagree": 0}, "mean_difference": 6.2, "mean_absolute_difference_as_percent_of_the_mean_size": 7.9, "mean_absolute_difference_in_changes_between_members_as_percent_of_their_mean_size": 35.3}}}]}